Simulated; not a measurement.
{"material": "amorphous La₀.₇Mg₀.₃O₁.₃₅ on 4H-SiC", "family": "amorphous insulators on GaN and silicon carbide", "design": {"channel": "4H-SiC", "host": "La", "guest": "Mg", "share": 0.3, "nitrogen": 0}, "what": "one periodic stack of amorphous La₀.₇Mg₀.₃O₁.₃₅ and 4H-SiC(0001), with two interfaces", "formula": "La28Mg12C120H24O66Si120", "method": "Quenched from the melt with the learned potential PET-MAD, and partly relaxed in r²SCAN with the channel's inner planes held. The barriers use this stack's line-up, HSE06 edges for the channel, and dielectric-dependent PBE0 edges for the vibrating glass. The channel is two mirrored halves, whose backs are capped with hydrogen and face each other across a gap.", "check_against_measurements": {"summary": "Barriers for holes were compared with 18 photoemission values from three groups, mostly of simple oxides on GaN. A change of insulator within one group's values was 0.63 eV off, against 1.03 eV for predicting no change, but among the metal oxides alone it was hardly better than predicting no change. Barriers for electrons failed the same check (1.6 eV off, no better than no change), and oxynitrides, the interface's own dipole and the other properties are unchecked.", "properties": {"barrier for holes": {"bar": "missed, with an error in a change of 0.63 eV, where 0.5 was allowed and predicting no change gives 1.03", "least_change_taken_as_resolved": "0.65 eV"}}, "failed": {"barrier for electrons": "an error in a change of 1.63 eV, against a bar of 0.50 and 1.60 for predicting no change"}}, "known_limit": "Against 12 measured cases on GaN and SiC, ten of this method's conduction edges were within about 0.8 eV, as often high as low. MgO's was about 3 eV too low, and that of an oxide of Al and Ti 1.5 eV too high. So a change in the barrier for electrons between insulators was no better than predicting none.", "caveats": ["By our own rule, a cell is partly crystallised if its cations' strongest Bragg peak is over half a perfect crystal's. Glassy ones have 0.15 to 0.4 of it, and some lie between.", "The hybrid's gaps of these glasses can miss those of real films by about 2 eV either way. Silica's is 9.9 eV against a measured 8.9 (Afanas'ev and Stesmans, 2000), and MgO's barriers on GaN are 2.3 eV for holes and 0.1 for electrons, against a measured 1.2 and 2.8 (Supardan and colleagues, 2019)."], "quench_ps": 13.8, "partly_crystallised": false, "strongest_bragg_peak_of_the_cations": 0.252, "barriers_ev": {"electrons": 0.614, "holes": 1.437}, "r2scan_gap_at_one_k_point_ev": 1.393, "largest_force_left_ev_angstrom": 0.084, "structure_from_learned_potential": {"lattice_angstrom": [[9.228, 5.328, 0.0], [-9.228, 5.328, 0.0], [0.0, 0.0, 46.793]], "sites_fractional": [["Si", 0.996, 0.5006, 0.586], ["Si", 0.1684, 0.8352, 0.5869], ["Si", 0.9972, 0.0009, 0.5864], ["Si", 0.1641, 0.3328, 0.5852], ["Si", 0.3302, 0.6632, 0.5871], ["Si", 0.3321, 0.1661, 0.5841], ["Si", 0.4973, 0.4968, 0.5852], ["Si", 0.6617, 0.8285, 0.5852], ["Si", 0.5008, 0.0035, 0.5874], ["Si", 0.6643, 0.3339, 0.5851], ["Si", 0.8339, 0.6714, 0.5857], ["Si", 0.829, 0.1656, 0.5876], ["C", 0.1656, 0.6665, 0.573], ["C", 0.3337, 0.9996, 0.5724], ["C", 0.164, 0.1663, 0.572], ["C", 0.3315, 0.4996, 0.5719], ["C", 0.4956, 0.8328, 0.5732], ["C", 0.4985, 0.3324, 0.5713], ["C", 0.665, 0.6646, 0.5717], ["C", 0.8297, 0.999, 0.5727], ["C", 0.6651, 0.1671, 0.5724], ["C", 0.8317, 0.5021, 0.5721], ["C", 0.0019, 0.8363, 0.5725], ["C", 0.9963, 0.3327, 0.5728], ["Si", 0.1667, 0.6667, 0.5324], ["Si", 0.3336, 0.0, 0.5321], ["Si", 0.1665, 0.1664, 0.5318], ["Si", 0.333, 0.5004, 0.5319], ["Si", 0.4988, 0.8333, 0.5325], ["Si", 0.4995, 0.3328, 0.5314], ["Si", 0.6665, 0.6662, 0.5318], ["Si", 0.8328, 0.0001, 0.5323], ["Si", 0.6664, 0.1664, 0.5322], ["Si", 0.8331, 0.5005, 0.532], ["Si", 0.0005, 0.8339, 0.5322], ["Si", 0.9989, 0.333, 0.5323], ["C", 0.1667, 0.5, 0.5185], ["C", 0.3333, 0.8333, 0.5185], ["C", 0.1667, 1.0, 0.5185], ["C", 0.3333, 0.3333, 0.5185], ["C", 0.5, 0.6667, 0.5185], ["C", 0.5, 0.1667, 0.5185], ["C", 0.6667, 0.5, 0.5185], ["C", 0.8333, 0.8333, 0.5185], ["C", 0.6667, 1.0, 0.5185], ["C", 0.8333, 0.3333, 0.5185], ["C", 0.0, 0.6667, 0.5185], ["C", 0.0, 0.1667, 0.5185], ["Si", 0.1667, 0.5, 0.478], ["Si", 0.3333, 0.8333, 0.478], ["Si", 0.1667, 1.0, 0.478], ["Si", 0.3333, 0.3333, 0.478], ["Si", 0.5, 0.6667, 0.478], ["Si", 0.5, 0.1667, 0.478], ["Si", 0.6667, 0.5, 0.478], ["Si", 0.8333, 0.8333, 0.478], ["Si", 0.6667, 1.0, 0.478], ["Si", 0.8333, 0.3333, 0.478], ["Si", 0.0, 0.6667, 0.478], ["Si", 0.0, 0.1667, 0.478], ["C", 0.1667, 0.6667, 0.4646], ["C", 0.3333, 0.0, 0.4646], ["C", 0.1667, 0.1667, 0.4646], ["C", 0.3333, 0.5, 0.4646], ["C", 0.5, 0.8333, 0.4646], ["C", 0.5, 0.3333, 0.4646], ["C", 0.6667, 0.6667, 0.4646], ["C", 0.8333, 0.0, 0.4646], ["C", 0.6667, 0.1667, 0.4646], ["C", 0.8333, 0.5, 0.4646], ["C", 0.0, 0.8333, 0.4646], ["C", 0.0, 0.3333, 0.4646], ["Si", 0.1667, 0.6667, 0.4242], ["Si", 0.3333, 0.0, 0.4242], ["Si", 0.1667, 0.1667, 0.4242], ["Si", 0.3333, 0.5, 0.4242], ["Si", 0.5, 0.8333, 0.4242], ["Si", 0.5, 0.3333, 0.4242], ["Si", 0.6667, 0.6667, 0.4242], ["Si", 0.8333, 0.0, 0.4242], ["Si", 0.6667, 0.1667, 0.4242], ["Si", 0.8333, 0.5, 0.4242], ["Si", 0.0, 0.8333, 0.4242], ["Si", 0.0, 0.3333, 0.4242], ["C", 1.0, 0.5, 0.4109], ["C", 0.1667, 0.8333, 0.4109], ["C", 0.0, 0.0, 0.4109], ["C", 0.1667, 0.3333, 0.4109], ["C", 0.3333, 0.6667, 0.4109], ["C", 0.3333, 0.1667, 0.4109], ["C", 0.5, 0.5, 0.4109], ["C", 0.6667, 0.8333, 0.4109], ["C", 0.5, 1.0, 0.4109], ["C", 0.6667, 0.3333, 0.4109], ["C", 0.8333, 0.6667, 0.4109], ["C", 0.8333, 0.1667, 0.4109], ["Si", 1.0, 0.5, 0.3704], ["Si", 0.1667, 0.8333, 0.3704], ["Si", 0.0, 0.0, 0.3704], ["Si", 0.1667, 0.3333, 0.3704], ["Si", 0.3333, 0.6667, 0.3704], ["Si", 0.3333, 0.1667, 0.3704], ["Si", 0.5, 0.5, 0.3704], ["Si", 0.6667, 0.8333, 0.3704], ["Si", 0.5, 1.0, 0.3704], ["Si", 0.6667, 0.3333, 0.3704], ["Si", 0.8333, 0.6667, 0.3704], ["Si", 0.8333, 0.1667, 0.3704], ["C", 0.1667, 0.6667, 0.3569], ["C", 0.3333, 0.0, 0.3569], ["C", 0.1667, 0.1667, 0.3569], ["C", 0.3333, 0.5, 0.3569], ["C", 0.5, 0.8333, 0.3569], ["C", 0.5, 0.3333, 0.3569], ["C", 0.6667, 0.6667, 0.3569], ["C", 0.8333, 0.0, 0.3569], ["C", 0.6667, 0.1667, 0.3569], ["C", 0.8333, 0.5, 0.3569], ["C", 0.0, 0.8333, 0.3569], ["C", 0.0, 0.3333, 0.3569], ["H", 0.1667, 0.6667, 0.3341], ["H", 0.3333, 0.0, 0.3341], ["H", 0.1667, 0.1667, 0.3341], ["H", 0.3333, 0.5, 0.3341], ["H", 0.5, 0.8333, 0.3341], ["H", 0.5, 0.3333, 0.3341], ["H", 0.6667, 0.6667, 0.3341], ["H", 0.8333, 0.0, 0.3341], ["H", 0.6667, 0.1667, 0.3341], ["H", 0.8333, 0.5, 0.3341], ["H", 0.0, 0.8333, 0.3341], ["H", 0.0, 0.3333, 0.3341], ["Si", 0.0062, 0.501, 0.9992], ["Si", 0.1682, 0.836, 0.9983], ["Si", 0.0025, 0.0027, 0.9987], ["Si", 0.1659, 0.3334, 0.9987], ["Si", 0.3364, 0.6746, 0.0004], ["Si", 0.3371, 0.1738, 0.9992], ["Si", 0.4999, 0.5036, 0.0045], ["Si", 0.6681, 0.8334, 0.0006], ["Si", 0.5018, 0.0034, 0.9993], ["Si", 0.6716, 0.3338, 0.9994], ["Si", 0.8354, 0.6673, 0.0003], ["Si", 0.8327, 0.166, 0.9996], ["C", 0.1683, 0.6704, 0.0135], ["C", 0.3345, 0.0036, 0.0124], ["C", 0.1685, 0.1691, 0.0127], ["C", 0.3307, 0.5023, 0.0134], ["C", 0.5035, 0.8376, 0.0136], ["C", 0.5047, 0.336, 0.0138], ["C", 0.6699, 0.6691, 0.0146], ["C", 0.8352, 0.0008, 0.0132], ["C", 0.6677, 0.1677, 0.0135], ["C", 0.8371, 0.5009, 0.0127], ["C", 0.0016, 0.8355, 0.0128], ["C", 0.0003, 0.3324, 0.0132], ["Si", 0.1667, 0.6676, 0.0536], ["Si", 0.3332, 0.0004, 0.0531], ["Si", 0.1666, 0.1667, 0.0533], ["Si", 0.3324, 0.5001, 0.054], ["Si", 0.5006, 0.8345, 0.0538], ["Si", 0.5009, 0.3335, 0.0541], ["Si", 0.6673, 0.667, 0.0545], ["Si", 0.8339, 0.0003, 0.0536], ["Si", 0.6668, 0.1668, 0.0537], ["Si", 0.8342, 0.5, 0.0534], ["Si", 0.0006, 0.8339, 0.0533], ["Si", 1.0, 0.333, 0.0535], ["C", 0.1667, 0.5, 0.0671], ["C", 0.3333, 0.8333, 0.0671], ["C", 0.1667, 1.0, 0.0671], ["C", 0.3333, 0.3333, 0.0671], ["C", 0.5, 0.6667, 0.0671], ["C", 0.5, 0.1667, 0.0671], ["C", 0.6667, 0.5, 0.0671], ["C", 0.8333, 0.8333, 0.0671], ["C", 0.6667, 1.0, 0.0671], ["C", 0.8333, 0.3333, 0.0671], ["C", 0.0, 0.6667, 0.0671], ["C", 0.0, 0.1667, 0.0671], ["Si", 0.1667, 0.5, 0.1076], ["Si", 0.3333, 0.8333, 0.1076], ["Si", 0.1667, 1.0, 0.1076], ["Si", 0.3333, 0.3333, 0.1076], ["Si", 0.5, 0.6667, 0.1076], ["Si", 0.5, 0.1667, 0.1076], ["Si", 0.6667, 0.5, 0.1076], ["Si", 0.8333, 0.8333, 0.1076], ["Si", 0.6667, 1.0, 0.1076], ["Si", 0.8333, 0.3333, 0.1076], ["Si", 0.0, 0.6667, 0.1076], ["Si", 0.0, 0.1667, 0.1076], ["C", 0.1667, 0.6667, 0.1211], ["C", 0.3333, 0.0, 0.1211], ["C", 0.1667, 0.1667, 0.1211], ["C", 0.3333, 0.5, 0.1211], ["C", 0.5, 0.8333, 0.1211], ["C", 0.5, 0.3333, 0.1211], ["C", 0.6667, 0.6667, 0.1211], ["C", 0.8333, 0.0, 0.1211], ["C", 0.6667, 0.1667, 0.1211], ["C", 0.8333, 0.5, 0.1211], ["C", 0.0, 0.8333, 0.1211], ["C", 0.0, 0.3333, 0.1211], ["Si", 0.1667, 0.6667, 0.1614], ["Si", 0.3333, 0.0, 0.1614], ["Si", 0.1667, 0.1667, 0.1614], ["Si", 0.3333, 0.5, 0.1614], ["Si", 0.5, 0.8333, 0.1614], ["Si", 0.5, 0.3333, 0.1614], ["Si", 0.6667, 0.6667, 0.1614], ["Si", 0.8333, 0.0, 0.1614], ["Si", 0.6667, 0.1667, 0.1614], ["Si", 0.8333, 0.5, 0.1614], ["Si", 0.0, 0.8333, 0.1614], ["Si", 0.0, 0.3333, 0.1614], ["C", 1.0, 0.5, 0.1748], ["C", 0.1667, 0.8333, 0.1748], ["C", 0.0, 0.0, 0.1748], ["C", 0.1667, 0.3333, 0.1748], ["C", 0.3333, 0.6667, 0.1748], ["C", 0.3333, 0.1667, 0.1748], ["C", 0.5, 0.5, 0.1748], ["C", 0.6667, 0.8333, 0.1748], ["C", 0.5, 1.0, 0.1748], ["C", 0.6667, 0.3333, 0.1748], ["C", 0.8333, 0.6667, 0.1748], ["C", 0.8333, 0.1667, 0.1748], ["Si", 1.0, 0.5, 0.2152], ["Si", 0.1667, 0.8333, 0.2152], ["Si", 0.0, 0.0, 0.2152], ["Si", 0.1667, 0.3333, 0.2152], ["Si", 0.3333, 0.6667, 0.2152], ["Si", 0.3333, 0.1667, 0.2152], ["Si", 0.5, 0.5, 0.2152], ["Si", 0.6667, 0.8333, 0.2152], ["Si", 0.5, 1.0, 0.2152], ["Si", 0.6667, 0.3333, 0.2152], ["Si", 0.8333, 0.6667, 0.2152], ["Si", 0.8333, 0.1667, 0.2152], ["C", 0.1667, 0.6667, 0.2287], ["C", 0.3333, 0.0, 0.2287], ["C", 0.1667, 0.1667, 0.2287], ["C", 0.3333, 0.5, 0.2287], ["C", 0.5, 0.8333, 0.2287], ["C", 0.5, 0.3333, 0.2287], ["C", 0.6667, 0.6667, 0.2287], ["C", 0.8333, 0.0, 0.2287], ["C", 0.6667, 0.1667, 0.2287], ["C", 0.8333, 0.5, 0.2287], ["C", 0.0, 0.8333, 0.2287], ["C", 0.0, 0.3333, 0.2287], ["H", 0.1667, 0.6667, 0.2516], ["H", 0.3333, 0.0, 0.2516], ["H", 0.1667, 0.1667, 0.2516], ["H", 0.3333, 0.5, 0.2516], ["H", 0.5, 0.8333, 0.2516], ["H", 0.5, 0.3333, 0.2516], ["H", 0.6667, 0.6667, 0.2516], ["H", 0.8333, 0.0, 0.2516], ["H", 0.6667, 0.1667, 0.2516], ["H", 0.8333, 0.5, 0.2516], ["H", 0.0, 0.8333, 0.2516], ["H", 0.0, 0.3333, 0.2516], ["O", 0.4631, 0.24, 0.6787], ["O", 0.5639, 0.7791, 0.8783], ["La", 0.585, 0.4449, 0.7065], ["La", 0.0498, 0.5813, 0.7088], ["O", 0.6223, 0.5537, 0.8527], ["La", 0.0529, 0.2419, 0.7092], ["O", 0.1651, 0.3374, 0.9639], ["O", 0.1505, 0.5654, 0.9086], ["O", 0.1977, 0.6916, 0.7995], ["O", 0.6867, 0.246, 0.8395], ["O", 0.6244, 0.3172, 0.7444], ["Mg", 0.4345, 0.6424, 0.7027], ["O", 0.8195, 0.7985, 0.6821], ["O", 0.9905, 0.5035, 0.6211], ["La", 0.3629, 0.8482, 0.6584], ["O", 0.0252, 0.5029, 0.9648], ["O", 0.6464, 0.8082, 0.6195], ["O", 0.8182, 0.1491, 0.6866], ["O", 0.1731, 0.8329, 0.688], ["O", 0.0218, 0.347, 0.8323], ["Mg", 0.8787, 0.4109, 0.8262], ["La", 0.5651, 0.4636, 0.9438], ["O", 0.2776, 0.594, 0.8522], ["La", 0.2642, 0.2559, 0.775], ["La", 0.3226, 0.0358, 0.9298], ["O", 0.8547, 0.0347, 0.7418], ["O", 0.5254, 0.0319, 0.9104], ["O", 0.8299, 0.5163, 0.7983], ["La", 0.0429, 0.7893, 0.7884], ["O", 0.2868, 0.2652, 0.7268], ["La", 0.9844, 0.1817, 0.928], ["O", 0.4379, 0.2941, 0.8092], ["O", 0.489, 0.4856, 0.6195], ["O", 0.8233, 0.1609, 0.9647], ["O", 0.8441, 0.6804, 0.6204], ["La", 0.3977, 0.7235, 0.7683], ["La", 0.7831, 0.9665, 0.6552], ["O", 0.5839, 0.9996, 0.7739], ["O", 0.9492, 0.5388, 0.8624], ["Mg", 0.1905, 0.5111, 0.8147], ["La", 0.5198, 0.8174, 0.9296], ["O", 0.5645, 0.6474, 0.7345], ["La", 0.6749, 0.0658, 0.8709], ["La", 0.0791, 0.1409, 0.8437], ["O", 0.2696, 0.0171, 0.7684], ["O", 0.8202, 0.9394, 0.9121], ["La", 0.1773, 0.7765, 0.8589], ["Mg", 0.4633, 0.7653, 0.8417], ["La", 0.7904, 0.7877, 0.8726], ["Mg", 0.0709, 0.4419, 0.8733], ["Mg", 0.8242, 0.5117, 0.6377], ["Mg", 0.8375, 0.8351, 0.9453], ["La", 0.479, 0.1026, 0.8042], ["La", 0.0035, 0.6438, 0.9291], ["La", 0.3078, 0.0581, 0.7147], ["O", 0.2922, 0.671, 0.7244], ["La", 0.8114, 0.8035, 0.7306], ["O", 0.4772, 0.3205, 0.9031], ["La", 0.6951, 0.1352, 0.7313], ["O", 0.343, 0.686, 0.966], ["O", 0.4211, 0.5576, 0.9253], ["O", 0.3274, 0.495, 0.7891], ["O", 0.1677, 0.8389, 0.9633], ["O", 0.6661, 0.3431, 0.6197], ["O", 0.5306, 0.7895, 0.6722], ["O", 0.8166, 0.16, 0.6221], ["O", 0.5038, 0.0129, 0.6224], ["O", 0.3525, 0.2001, 0.9648], ["O", 0.5008, 0.0285, 0.6967], ["La", 0.6605, 0.2083, 0.6597], ["O", 0.8264, 0.6657, 0.9654], ["O", 0.7882, 0.4567, 0.6777], ["O", 0.9267, 0.6574, 0.7417], ["O", 0.5728, 0.7592, 0.8094], ["O", 0.1377, 0.2952, 0.8853], ["O", 0.4362, 0.4965, 0.6765], ["O", 0.6686, 0.8169, 0.9659], ["O", 0.0467, 0.1165, 0.7972], ["O", 0.9258, 0.3663, 0.7376], ["O", 0.9977, 0.0039, 0.9637], ["Mg", 0.504, 0.6412, 0.6432], ["O", 0.063, 0.887, 0.837], ["La", 0.6103, 0.5568, 0.8026], ["La", 0.6954, 0.4056, 0.8769], ["O", 0.3229, 0.6477, 0.6228], ["O", 0.8185, 0.7858, 0.7831], ["O", 0.4382, 0.937, 0.8428], ["O", 0.1394, 0.8619, 0.9015], ["La", 0.3111, 0.2804, 0.65], ["La", 0.7892, 0.9791, 0.7937], ["La", 0.0241, 0.8608, 0.6553], ["O", 0.6703, 0.3306, 0.9642], ["O", 0.8127, 0.2537, 0.9053], ["O", 0.9956, 0.0061, 0.621], ["O", 0.1217, 0.4437, 0.6801], ["La", 0.3896, 0.4874, 0.8801], ["O", 0.5069, 0.0086, 0.9644], ["Mg", 0.8237, 0.4564, 0.7587], ["O", 0.1828, 0.8432, 0.6215], ["Mg", 0.134, 0.4731, 0.6399], ["Mg", 0.6786, 0.1772, 0.941], ["Mg", 0.2208, 0.5186, 0.9433], ["O", 0.7661, 0.6171, 0.9096], ["O", 0.1187, 0.0942, 0.6802], ["O", 0.837, 0.0037, 0.8468], ["O", 0.1626, 0.3331, 0.6199]]}, "structure_after_r2scan": {"lattice_angstrom": [[9.228, 5.328, 0.0], [-9.228, 5.328, 0.0], [0.0, 0.0, 46.793]], "sites_fractional": [["Si", 0.9966, 0.4993, 0.5852], ["Si", 0.1644, 0.831, 0.587], ["Si", 0.9957, 0.9966, 0.5866], ["Si", 0.1648, 0.3324, 0.5855], ["Si", 0.3299, 0.6621, 0.5872], ["Si", 0.3315, 0.1644, 0.5777], ["Si", 0.4949, 0.4962, 0.5866], ["Si", 0.6638, 0.8286, 0.5857], ["Si", 0.501, 0.0013, 0.5872], ["Si", 0.6651, 0.3313, 0.5847], ["Si", 0.8314, 0.6673, 0.5853], ["Si", 0.829, 0.164, 0.5876], ["C", 0.1657, 0.6658, 0.5728], ["C", 0.3322, 0.9973, 0.5726], ["C", 0.1637, 0.1644, 0.5724], ["C", 0.3311, 0.4984, 0.5722], ["C", 0.4964, 0.8318, 0.5735], ["C", 0.4982, 0.332, 0.5717], ["C", 0.6628, 0.6623, 0.5721], ["C", 0.8309, 0.9984, 0.5728], ["C", 0.6647, 0.1649, 0.5723], ["C", 0.831, 0.4995, 0.5717], ["C", 0.9999, 0.8333, 0.5725], ["C", 0.9969, 0.331, 0.5728], ["Si", 0.1664, 0.6663, 0.5324], ["Si", 0.3333, 0.9987, 0.5314], ["Si", 0.1655, 0.1662, 0.5312], ["Si", 0.3331, 0.5007, 0.5322], ["Si", 0.4994, 0.833, 0.5327], ["Si", 0.5003, 0.3339, 0.531], ["Si", 0.6657, 0.6659, 0.5321], ["Si", 0.8325, 0.9995, 0.5325], ["Si", 0.6669, 0.1659, 0.5322], ["Si", 0.8334, 0.5, 0.5318], ["Si", 0.9995, 0.8328, 0.5323], ["Si", 0.9991, 0.333, 0.5324], ["C", 0.1667, 0.5, 0.5185], ["C", 0.3333, 0.8333, 0.5185], ["C", 0.1667, 1.0, 0.5185], ["C", 0.3333, 0.3333, 0.5185], ["C", 0.5, 0.6667, 0.5185], ["C", 0.5, 0.1667, 0.5185], ["C", 0.6667, 0.5, 0.5185], ["C", 0.8333, 0.8333, 0.5185], ["C", 0.6667, 1.0, 0.5185], ["C", 0.8333, 0.3333, 0.5185], ["C", 0.0, 0.6667, 0.5185], ["C", 0.0, 0.1667, 0.5185], ["Si", 0.1667, 0.5, 0.478], ["Si", 0.3333, 0.8333, 0.478], ["Si", 0.1667, 1.0, 0.478], ["Si", 0.3333, 0.3333, 0.478], ["Si", 0.5, 0.6667, 0.478], ["Si", 0.5, 0.1667, 0.478], ["Si", 0.6667, 0.5, 0.478], ["Si", 0.8333, 0.8333, 0.478], ["Si", 0.6667, 1.0, 0.478], ["Si", 0.8333, 0.3333, 0.478], ["Si", 0.0, 0.6667, 0.478], ["Si", 0.0, 0.1667, 0.478], ["C", 0.1667, 0.6667, 0.4646], ["C", 0.3333, 0.0, 0.4646], ["C", 0.1667, 0.1667, 0.4646], ["C", 0.3333, 0.5, 0.4646], ["C", 0.5, 0.8333, 0.4646], ["C", 0.5, 0.3333, 0.4646], ["C", 0.6667, 0.6667, 0.4646], ["C", 0.8333, 0.0, 0.4646], ["C", 0.6667, 0.1667, 0.4646], ["C", 0.8333, 0.5, 0.4646], ["C", 0.0, 0.8333, 0.4646], ["C", 0.0, 0.3333, 0.4646], ["Si", 0.1667, 0.6667, 0.4242], ["Si", 0.3333, 0.0, 0.4242], ["Si", 0.1667, 0.1667, 0.4242], ["Si", 0.3333, 0.5, 0.4242], ["Si", 0.5, 0.8333, 0.4242], ["Si", 0.5, 0.3333, 0.4242], ["Si", 0.6667, 0.6667, 0.4242], ["Si", 0.8333, 0.0, 0.4242], ["Si", 0.6667, 0.1667, 0.4242], ["Si", 0.8333, 0.5, 0.4242], ["Si", 0.0, 0.8333, 0.4242], ["Si", 0.0, 0.3333, 0.4242], ["C", 1.0, 0.5, 0.4109], ["C", 0.1667, 0.8333, 0.4109], ["C", 0.0, 0.0, 0.4109], ["C", 0.1667, 0.3333, 0.4109], ["C", 0.3333, 0.6667, 0.4109], ["C", 0.3333, 0.1667, 0.4109], ["C", 0.5, 0.5, 0.4109], ["C", 0.6667, 0.8333, 0.4109], ["C", 0.5, 1.0, 0.4109], ["C", 0.6667, 0.3333, 0.4109], ["C", 0.8333, 0.6667, 0.4109], ["C", 0.8333, 0.1667, 0.4109], ["Si", 1.0, 0.5, 0.3704], ["Si", 0.1667, 0.8333, 0.3704], ["Si", 0.0, 0.0, 0.3704], ["Si", 0.1667, 0.3333, 0.3704], ["Si", 0.3333, 0.6667, 0.3704], ["Si", 0.3333, 0.1667, 0.3704], ["Si", 0.5, 0.5, 0.3704], ["Si", 0.6667, 0.8333, 0.3704], ["Si", 0.5, 1.0, 0.3704], ["Si", 0.6667, 0.3333, 0.3704], ["Si", 0.8333, 0.6667, 0.3704], ["Si", 0.8333, 0.1667, 0.3704], ["C", 0.1667, 0.6667, 0.3569], ["C", 0.3333, 0.0, 0.3569], ["C", 0.1667, 0.1667, 0.3569], ["C", 0.3333, 0.5, 0.3569], ["C", 0.5, 0.8333, 0.3569], ["C", 0.5, 0.3333, 0.3569], ["C", 0.6667, 0.6667, 0.3569], ["C", 0.8333, 0.0, 0.3569], ["C", 0.6667, 0.1667, 0.3569], ["C", 0.8333, 0.5, 0.3569], ["C", 0.0, 0.8333, 0.3569], ["C", 0.0, 0.3333, 0.3569], ["H", 0.1667, 0.6667, 0.3341], ["H", 0.3333, 0.0, 0.3341], ["H", 0.1667, 0.1667, 0.3341], ["H", 0.3333, 0.5, 0.3341], ["H", 0.5, 0.8333, 0.3341], ["H", 0.5, 0.3333, 0.3341], ["H", 0.6667, 0.6667, 0.3341], ["H", 0.8333, 0.0, 0.3341], ["H", 0.6667, 0.1667, 0.3341], ["H", 0.8333, 0.5, 0.3341], ["H", 0.0, 0.8333, 0.3341], ["H", 0.0, 0.3333, 0.3341], ["Si", 0.0066, 0.5005, 0.9992], ["Si", 0.1678, 0.8348, 0.9983], ["Si", 0.0015, 0.0012, 0.9985], ["Si", 0.1641, 0.3303, 0.9985], ["Si", 0.3365, 0.6751, 0.0001], ["Si", 0.3349, 0.1712, 0.999], ["Si", 0.5003, 0.5023, 0.0099], ["Si", 0.667, 0.8333, 0.0006], ["Si", 0.5017, 0.0026, 0.9991], ["Si", 0.6742, 0.3334, 0.9992], ["Si", 0.8372, 0.6658, 0.0001], ["Si", 0.8327, 0.1653, 0.9994], ["C", 0.1689, 0.6696, 0.0135], ["C", 0.3345, 0.003, 0.0123], ["C", 0.1678, 0.1676, 0.0127], ["C", 0.3315, 0.5012, 0.0129], ["C", 0.5031, 0.8368, 0.0136], ["C", 0.5048, 0.3357, 0.0133], ["C", 0.6698, 0.6677, 0.0144], ["C", 0.8345, 0.9997, 0.0131], ["C", 0.6678, 0.1671, 0.0135], ["C", 0.8377, 0.5001, 0.0129], ["C", 0.0013, 0.8346, 0.0128], ["C", 0.0006, 0.3318, 0.0131], ["Si", 0.1668, 0.6679, 0.0534], ["Si", 0.3327, 0.9999, 0.053], ["Si", 0.1657, 0.1658, 0.0532], ["Si", 0.3315, 0.4999, 0.0545], ["Si", 0.5005, 0.835, 0.0537], ["Si", 0.501, 0.3327, 0.0546], ["Si", 0.6682, 0.6677, 0.0551], ["Si", 0.8336, 0.0004, 0.0534], ["Si", 0.6673, 0.1668, 0.0535], ["Si", 0.8349, 0.4998, 0.0533], ["Si", 0.0009, 0.8337, 0.0532], ["Si", 0.9996, 0.3324, 0.0533], ["C", 0.1667, 0.5, 0.0671], ["C", 0.3333, 0.8333, 0.0671], ["C", 0.1667, 1.0, 0.0671], ["C", 0.3333, 0.3333, 0.0671], ["C", 0.5, 0.6667, 0.0671], ["C", 0.5, 0.1667, 0.0671], ["C", 0.6667, 0.5, 0.0671], ["C", 0.8333, 0.8333, 0.0671], ["C", 0.6667, 1.0, 0.0671], ["C", 0.8333, 0.3333, 0.0671], ["C", 0.0, 0.6667, 0.0671], ["C", 0.0, 0.1667, 0.0671], ["Si", 0.1667, 0.5, 0.1076], ["Si", 0.3333, 0.8333, 0.1076], ["Si", 0.1667, 1.0, 0.1076], ["Si", 0.3333, 0.3333, 0.1076], ["Si", 0.5, 0.6667, 0.1076], ["Si", 0.5, 0.1667, 0.1076], ["Si", 0.6667, 0.5, 0.1076], ["Si", 0.8333, 0.8333, 0.1076], ["Si", 0.6667, 1.0, 0.1076], ["Si", 0.8333, 0.3333, 0.1076], ["Si", 0.0, 0.6667, 0.1076], ["Si", 0.0, 0.1667, 0.1076], ["C", 0.1667, 0.6667, 0.1211], ["C", 0.3333, 0.0, 0.1211], ["C", 0.1667, 0.1667, 0.1211], ["C", 0.3333, 0.5, 0.1211], ["C", 0.5, 0.8333, 0.1211], ["C", 0.5, 0.3333, 0.1211], ["C", 0.6667, 0.6667, 0.1211], ["C", 0.8333, 0.0, 0.1211], ["C", 0.6667, 0.1667, 0.1211], ["C", 0.8333, 0.5, 0.1211], ["C", 0.0, 0.8333, 0.1211], ["C", 0.0, 0.3333, 0.1211], ["Si", 0.1667, 0.6667, 0.1614], ["Si", 0.3333, 0.0, 0.1614], ["Si", 0.1667, 0.1667, 0.1614], ["Si", 0.3333, 0.5, 0.1614], ["Si", 0.5, 0.8333, 0.1614], ["Si", 0.5, 0.3333, 0.1614], ["Si", 0.6667, 0.6667, 0.1614], ["Si", 0.8333, 0.0, 0.1614], ["Si", 0.6667, 0.1667, 0.1614], ["Si", 0.8333, 0.5, 0.1614], ["Si", 0.0, 0.8333, 0.1614], ["Si", 0.0, 0.3333, 0.1614], ["C", 1.0, 0.5, 0.1748], ["C", 0.1667, 0.8333, 0.1748], ["C", 0.0, 0.0, 0.1748], ["C", 0.1667, 0.3333, 0.1748], ["C", 0.3333, 0.6667, 0.1748], ["C", 0.3333, 0.1667, 0.1748], ["C", 0.5, 0.5, 0.1748], ["C", 0.6667, 0.8333, 0.1748], ["C", 0.5, 1.0, 0.1748], ["C", 0.6667, 0.3333, 0.1748], ["C", 0.8333, 0.6667, 0.1748], ["C", 0.8333, 0.1667, 0.1748], ["Si", 1.0, 0.5, 0.2152], ["Si", 0.1667, 0.8333, 0.2152], ["Si", 0.0, 0.0, 0.2152], ["Si", 0.1667, 0.3333, 0.2152], ["Si", 0.3333, 0.6667, 0.2152], ["Si", 0.3333, 0.1667, 0.2152], ["Si", 0.5, 0.5, 0.2152], ["Si", 0.6667, 0.8333, 0.2152], ["Si", 0.5, 1.0, 0.2152], ["Si", 0.6667, 0.3333, 0.2152], ["Si", 0.8333, 0.6667, 0.2152], ["Si", 0.8333, 0.1667, 0.2152], ["C", 0.1667, 0.6667, 0.2287], ["C", 0.3333, 0.0, 0.2287], ["C", 0.1667, 0.1667, 0.2287], ["C", 0.3333, 0.5, 0.2287], ["C", 0.5, 0.8333, 0.2287], ["C", 0.5, 0.3333, 0.2287], ["C", 0.6667, 0.6667, 0.2287], ["C", 0.8333, 0.0, 0.2287], ["C", 0.6667, 0.1667, 0.2287], ["C", 0.8333, 0.5, 0.2287], ["C", 0.0, 0.8333, 0.2287], ["C", 0.0, 0.3333, 0.2287], ["H", 0.1667, 0.6667, 0.2516], ["H", 0.3333, 0.0, 0.2516], ["H", 0.1667, 0.1667, 0.2516], ["H", 0.3333, 0.5, 0.2516], ["H", 0.5, 0.8333, 0.2516], ["H", 0.5, 0.3333, 0.2516], ["H", 0.6667, 0.6667, 0.2516], ["H", 0.8333, 0.0, 0.2516], ["H", 0.6667, 0.1667, 0.2516], ["H", 0.8333, 0.5, 0.2516], ["H", 0.0, 0.8333, 0.2516], ["H", 0.0, 0.3333, 0.2516], ["O", 0.4575, 0.2504, 0.6772], ["O", 0.5592, 0.7701, 0.8782], ["La", 0.6197, 0.4708, 0.7023], ["La", 0.0534, 0.5753, 0.7079], ["O", 0.6198, 0.5479, 0.8521], ["La", 0.0241, 0.2287, 0.7133], ["O", 0.1649, 0.3356, 0.9637], ["O", 0.1475, 0.5617, 0.9082], ["O", 0.1973, 0.6901, 0.8001], ["O", 0.6825, 0.239, 0.839], ["O", 0.6269, 0.3301, 0.7424], ["Mg", 0.4553, 0.6623, 0.7041], ["O", 0.784, 0.7341, 0.6824], ["O", 0.9916, 0.5018, 0.6203], ["La", 0.3583, 0.8387, 0.6579], ["O", 0.0243, 0.5027, 0.9648], ["O", 0.6583, 0.815, 0.62], ["O", 0.7972, 0.1449, 0.6873], ["O", 0.164, 0.8217, 0.6864], ["O", 0.0162, 0.3414, 0.832], ["Mg", 0.8741, 0.4061, 0.8255], ["La", 0.5574, 0.4561, 0.9438], ["O", 0.2747, 0.5848, 0.8517], ["La", 0.2671, 0.257, 0.7724], ["La", 0.3235, 0.0314, 0.9299], ["O", 0.8375, 0.0324, 0.7424], ["O", 0.5243, 0.0262, 0.9101], ["O", 0.8291, 0.516, 0.7978], ["La", 0.0455, 0.7902, 0.7877], ["O", 0.2545, 0.246, 0.7225], ["La", 0.9823, 0.177, 0.9276], ["O", 0.4343, 0.2908, 0.8075], ["O", 0.4828, 0.4813, 0.6209], ["O", 0.8235, 0.1597, 0.9647], ["O", 0.8378, 0.6701, 0.62], ["La", 0.3975, 0.721, 0.7683], ["La", 0.7986, 0.9805, 0.6559], ["O", 0.578, 0.0013, 0.7752], ["O", 0.9456, 0.5337, 0.8622], ["Mg", 0.1851, 0.5049, 0.8141], ["La", 0.5202, 0.814, 0.9292], ["O", 0.5767, 0.6632, 0.7367], ["La", 0.6751, 0.061, 0.8702], ["La", 0.0803, 0.1369, 0.842], ["O", 0.2652, 0.0138, 0.7657], ["O", 0.8125, 0.9337, 0.9125], ["La", 0.1767, 0.77, 0.8588], ["Mg", 0.4604, 0.758, 0.8413], ["La", 0.7853, 0.7805, 0.8724], ["Mg", 0.0649, 0.4328, 0.8731], ["Mg", 0.8245, 0.5022, 0.6365], ["Mg", 0.8357, 0.8322, 0.9456], ["La", 0.4687, 0.0943, 0.8059], ["La", 0.0009, 0.6406, 0.9289], ["La", 0.2938, 0.0484, 0.7142], ["O", 0.2963, 0.6725, 0.7234], ["La", 0.822, 0.8121, 0.7291], ["O", 0.481, 0.3158, 0.9051], ["La", 0.6753, 0.1337, 0.7319], ["O", 0.3427, 0.683, 0.9658], ["O", 0.4179, 0.5519, 0.9255], ["O", 0.32, 0.4895, 0.7876], ["O", 0.1661, 0.8367, 0.9634], ["O", 0.6631, 0.3387, 0.619], ["O", 0.5425, 0.8045, 0.6724], ["O", 0.8155, 0.1581, 0.6222], ["O", 0.497, 0.0099, 0.6222], ["O", 0.3538, 0.2003, 0.9649], ["O", 0.4842, 0.0274, 0.6969], ["La", 0.6426, 0.199, 0.6591], ["O", 0.8247, 0.6624, 0.9654], ["O", 0.8015, 0.4505, 0.6764], ["O", 0.932, 0.6567, 0.7398], ["O", 0.5715, 0.7536, 0.809], ["O", 0.1359, 0.2872, 0.8852], ["O", 0.4505, 0.5156, 0.6787], ["O", 0.6654, 0.8106, 0.9661], ["O", 0.0507, 0.1185, 0.7952], ["O", 0.9218, 0.364, 0.738], ["O", 0.9966, 0.0019, 0.9636], ["Mg", 0.5277, 0.6502, 0.6447], ["O", 0.0775, 0.8913, 0.8358], ["La", 0.6136, 0.5554, 0.8008], ["La", 0.6951, 0.4015, 0.8767], ["O", 0.3214, 0.6464, 0.6228], ["O", 0.8225, 0.7862, 0.7819], ["O", 0.4358, 0.9297, 0.8437], ["O", 0.1377, 0.8584, 0.902], ["La", 0.2883, 0.3033, 0.6605], ["La", 0.7855, 0.9751, 0.7929], ["La", 0.003, 0.8389, 0.6553], ["O", 0.6712, 0.3297, 0.9642], ["O", 0.8143, 0.2502, 0.905], ["O", 0.9994, 0.0021, 0.6211], ["O", 0.1273, 0.4252, 0.6788], ["La", 0.3876, 0.4838, 0.8797], ["O", 0.5067, 0.0067, 0.9643], ["Mg", 0.8245, 0.4595, 0.7581], ["O", 0.1773, 0.8399, 0.6217], ["Mg", 0.1301, 0.4681, 0.6389], ["Mg", 0.6784, 0.1753, 0.9407], ["Mg", 0.2171, 0.5164, 0.9432], ["O", 0.7603, 0.6073, 0.9097], ["O", 0.0376, 0.0474, 0.6829], ["O", 0.8375, 0.9961, 0.8463], ["O", 0.1636, 0.3276, 0.6201]]}, "definitions": "The barrier for holes is the channel's valence edge less the insulator's, and that for electrons is the insulator's conduction edge less the channel's. By our own rule, the glass's valence edge passes over one filled level for every 20 anions, which in oxides usually puts it 0.2 to 0.7 eV under the highest, and with nitrogen can put it further. Its conduction edge passes over up to as many empty levels that are spread over fewer than ten atoms.", "run_times": ["r²SCAN and HSE06 on the channel's crystal (8 atoms): 8 s on 16 vCPUs (Intel Xeon).", "melt, quench and vibrations of the glass with PET-MAD, 6 runs (101 atoms): 1,826 to 1,907 s each on 4 vCPUs (AMD EPYC).", "r²SCAN relaxation of the glass in the DFT code, 6 runs (101 atoms): 114 to 884 s each on 16 vCPUs (AMD EPYC, Intel Xeon).", "levels of the glass in the DFT code, once with HSE06 and twice with dielectric-dependent PBE0, 6 runs (101 atoms): 288 to 979 s each on 16 vCPUs (AMD EPYC, Intel Xeon).", "melt and quench of the insulator on the channel with PET-MAD, 10 runs (274 atoms): 724 to 2,111 s each on 16 vCPUs (AMD EPYC, Intel Xeon).", "r²SCAN relaxation of the stack in the DFT code, 10 runs (370 atoms): 243 to 831 s each on 16 vCPUs (AMD EPYC, Intel Xeon)."]}